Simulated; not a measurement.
{"film": "HfN", "face": "HfN(100)", "precursor": "Hf(N(CH3)2)3Cp", "co_reactants": ["(CH3)2NNH2"], "abbreviations": {"CpH": "cyclopentadiene, C5H6", "Cp": "cyclopentadienyl, C5H5"}, "about": "A calculated cycle of thermal atomic layer deposition (ALD), in growth on one face of the film itself, so it says nothing of nucleation on another material. Its values are calculated, and use a measurement only where they say so. The precursor and the process may never have been tried, and volatility wasn't calculated. * marks an adsorbed species, (g) a gas and (s) a solid. Formulas show which atoms are joined, and no multiple bonds.", "caveat": "In rev-vdW-DF2's tests of this slab with Cl, CO and an adatom, a finer k-mesh than the energies' moved an energy of adsorption by up to 0.02 eV (1.1%), a wider cell (where the site was the same) by 0.01 eV (0.6%), and more held layers by 0.07 eV (3.0%), where the percentages are of those energies' mean size. Its low work function can bring the program's warning of density in the vacuum, but 7.5 Å more vacuum moved the energies of NH₃, NH₂ and Br by at most 0.001 eV (0.1% of their binding). Vibrations are taken on a rigid slab, so by the reduced mass the stretch of a bond to one of its N, other than H's, can be a quarter or more too low.", "series": ["Thermal ALD on HfN(100) with (CH3)2NNH2, in which the metal's precursor changes", "Thermal ALD on HfN(100) from Hf(N(CH3)2)3Cp, in which the co-reactant changes", "Thermal ALD from Hf(N(CH3)2)3Cp and (CH3)2NNH2, in which the film or its face changes"], "conditions": "Hf(N(CH3)2)3Cp at 10 Pa for 2 s, then (CH3)2NNH2 at 100 Pa for 10 s, each followed by 5 s in vacuum.", "method": {"slab": "The slab was cut from the crystal at rev-vdW-DF2's lattice (a = 4.529 Å), and is 6.9 Å thick, with its lowest 50% of atoms held and Hf and N outermost. In rev-vdW-DF2 it had the lowest surface energy of 6 endings with the film's own formula, of 6 low-index faces that aren't polar, each in its smallest cell.", "dft": "Plane-wave PAW DFT in our DFT code. Each adsorbed fragment and each step was calculated alone on a slab about 11 to 14 Å wide. Learned potentials proposed poses and paths, and rev-vdW-DF2 gave the structures and the adsorbates' harmonic vibrations. r²SCAN+rVV10, optB88-vdW and RPBE are single points on those. optB88-vdW is close kin to rev-vdW-DF2, so their agreement shows little. RPBE has no dispersion, and can leave a molecule unbound on those structures, which acts as a false barrier to its landing, so its kinetics means little for bulky precursors.", "network": "The steps were listed by rule: the loss of each ligand, the scissions of small fragments, chosen transfers of H and of ligands, and the ways to volatile products. A step outside that list may be faster. A metal complex or silane that any of our cycles doses is taken only in the pose in which it lands, even where a step makes it on the face. Some have a form that is lower by 0.2 to about 2 eV, so such a step can be far too slow. A larger ligand breaks down only by the one or two routes that a rough search with the learned potential PET-MAD found easiest, and takes H in one order. That choice matters: for one Ru precursor, adding other cycles' carbon fragments cut the growth 7 to 600 times, and the precursor's own deposition thousands of times. On a nitride the metal can also take one NH3, or a fragment of it, which may have fewer H as ligands leave. It keeps that while its other ligands leave in one assumed order. The metal and its N then join a nitride as at a kink, bare or with one adsorbed O, or in the further run with one halogen, and nitrides can grow in every run. No N bridges two adsorbed metal atoms, and the slab's own N can be bonded to, but leaves only by way of the solid. An amine or a hydrazine gives the metal N only by breaking on the face. For crowding, species with only N, H and the metal count as a co-reactant's, whichever reactant brought their N.", "rates": "Harmonic transition-state theory, on the adsorbates' own modes less a saddle's lowest, with those under 50 cm⁻¹ raised to that, and ideal gases with their full entropy. There's no tunnelling, and equivalent paths count once. Diffusion and a molecule's landing in its adsorbed state are assumed to have no barrier. An atom joins or leaves a solid, with no barrier, as a bare adatom. On a flat face a lone one usually lies well above the solid, so the last ligand may leave more easily at a real step or island. A metal atom can also do so with one of the face's O, as at a kink, and in a further run with one halogen. Either can give etching, which may or may not be real. Where DFT's layers of a compound film's own elements, or of Al or Zn, gather into islands, atoms also pass straight between those and the solids, which can speed etching as well as growth, though a step's values are a lone adatom's. Other atoms first have to leave theirs.", "simulation": "Our own mean-field rate equations, with 15 sites a nm² and nothing fitted to measurements, ran from the clean face for up to 100 cycles. Residues can go on building up for thousands, so even a growth that isn't marked as still changing may later fall, or stop. By-products never return, one with a metal, Si or B but no C or H leaves no faster than its vapour pressure in that functional allows (where it isn't also a reactant, and the calculated solids and 100 Pa of O2 can make it up; RPBE's is often many powers of ten above the others', and can give false etching), and the face keeps its structure. In a cycle, residues stay on top and block the face, and a solid that their chemical potentials favour is only noted. The precursor was also run by itself, on the steps that all its cycles on this face share, and once more with its metal's carbides, nitrides, oxides and phosphides free to grow and one atomic layer of the film within reach. Any carbon of its own can also become graphite, with no barrier, in a third such run, and in no other. In those three its own O, and its N except on a nitride, are crowded as its other fragments are. No other solid has a surface of its own, so the model can miss the growth of an oxide that ends a real window. The cycles ended sooner only where they repeated exactly, or were very slow to integrate. Any others are marked as still changing if their deposit varied by over 5% plus 0.005 atoms a nm² in the last 30, unless they swing. A swing's mean can depend on the time steps. The metal and each calculated compound of the film's two elements can grow, with no barrier to nucleation or to mixing, though a bare metal atom reaches a compound only through its pure solid, and one atomic layer of the earlier film can react in each cycle, or in the whole of a reactant's run by itself. Many windows rest on that depth. Bare foreign adatoms that are under 1e-20 a site name no solid, unless the face also holds islands of them, or bare carbon chains.", "crowding": "A fragment's binding weakens as in DFT's layers of it, or of one with the same two or more atoms other than H, and steeply beyond the densest, which a small cell can make too sharp for a large ligand. Any other, and NH3, is raised by the layer's spreading pressure times its van der Waals footprint, and if it's volatile by at most its binding. Any attraction in DFT's layers is left out, unless single atoms gather into islands. A gas with a calculated vapour pressure counts as volatile above 1e-4 Pa, a sharp switch that can itself start or stop the growth. Only this cycle's own layers lend their curves, so another cycle on this face may crowd the same fragment differently. A molecule that may lie on top of the layer takes almost no room, so one that evaporates slowly can pile up past a layer. A metal complex's saddle is raised as its reactants are, and any other by the mean of its two sides. There are no hydrogen bonds between unlike species, so NH3 and H2O are hindered too much. In 5678 of our rev-vdW-DF2 calculations of a fragment or a saddle in a layer of another, made after this rule was chosen, the mean rise was 0.52 eV, and 0.80 eV by this rule, whose mean error was 0.50 eV (77% of the rises' mean size). 40% of those layers were of O, CO, Cl or F, and 75% on pure metals. A full layer can jam, since a step's products need their whole size in it, which can give a false lack of growth. Growth can be very sensitive to those sizes: making one residue 7% smaller cut one cycle's a hundredfold, and giving fragments that differ only in H their own sizes, in place of one, moved some onsets by over 200 K, in several functionals alike. The model also assumes that H crowds only H, that bare metal atoms crowd only each other, that a co-reactant's own O, N, halogen, Si, B, Al or Zn species crowd only each other (but for O beside a halide or oxide precursor), and that all the rest crowd each other. In DFT's layers those groups do crowd each other. The assumption stands in for a real layer's defects and for reactions on top of it, so the groups' amounts can add up to more than a real face holds. One further run has a single group. Where a layer was calculated in two cells, and its lone fragment binds more strongly in the wider one than in the narrower, that gain is left out, as is any smaller repulsion."}, "checks_against_measurements": ["This model missed our pass mark against published processes (70% of each outcome right, and temperatures within 50 K, better than guessing their median and 75% in order). So did an earlier version, whose cases guided its changes. It ran at its own doses, on flat faces, and is fitted to no case, but wasn't built blind to any. Growth counted, self-limited or not, at any temperature that the paper tried, unless one foreign solid stayed favoured. The figures are rev-vdW-DF2's. Its new cases are too few for a pass. Of 6 processes that grew the metal, it grew it in 3, but all of those are just old cases with one more dose. In 6 that grew an oxide or a nitride, it grew no metal, but nothing else either. For 7 precursors, its temperatures of decomposition were a mean 219 K from the published ones (42% of the absolute temperature; +162 K with its sign), or 120 K (23%; +40 K) if their carbon can become graphite, against 85 K for guessing their median. Many of the published ones are only upper bounds, and one is disputed. On the old cases, which are no test of the changes, it grew the metal in 19 of the 24 that did (RPBE in 4, and rev-vdW-DF2 in 2 if every adsorbate crowds every other), and wrongly in 3 of the 11 that didn't. It was off by 78 K (16%; +58 K) in 18 lowest reported temperatures of growth, against 47 K for guessing, and by 267 K (50%; +255 K) in 8 of decomposition, or 126 K (24%; +37 K) with graphite, against 86 K. Temperatures outside 50 to 650 °C count as those ends, and without graphite 9 of the 15 precursors didn't decompose below 650 °C. Most of the processes that grew the metal burn the ligands of Ru, Rh or Ir, and none confirms the model's growth from a chloride, or of a silicide or an aluminide.", "The model also missed our pass mark on published processes for Co, Cu, Ni, Pt, W and four nitrides, with no silicide or aluminide among them. They were listed beforehand, but the model was then changed after runs on closely related cycles, and a few weren't calculated. In rev-vdW-DF2 it grew the metal in 13 of 15 that did (7 if every adsorbate crowds every other, and 4 in RPBE), though two of those were only a Cu precursor's own decomposition. The count stayed at 13 until more of nitrogen's steps were added, which made it 14, but that came after these results had been seen, so the gain is no test. It grew the metal in just 2 of 12 more that had been set aside as poorer tests. It grew a conducting nitride in 2 of 10 that did, and only from 450 °C. Of 28 that gave an oxide, another nitride or nothing, it wrongly grew the conductor in 11 (4 with that crowding), and nothing in 14. With O₂ or O₃ as the only co-reactant, all 12 processes of Co, Cu, Ni and W really gave oxides, but it gave the metal in 7. It was off by a mean 122 K (23% of the absolute temperature; +89 K with its sign) in 11 lowest reported temperatures of growth, most of all on the nitrides, against 79 K for guessing their median. In 11 temperatures of decomposition, many only bounds and none on Cu or Ni, it was off by 264 K (51%; +264 K), or 135 K (26%; +84 K) with graphite, against 66 K. Those figures count as 650 °C the 2 that didn't grow below that, and the 7 that didn't decompose (1 with graphite).", "Against the tabulated enthalpies of 26 whole reactions of 12 precursors (halides, carbonyls and RuO₄), for each molecule of precursor, the mean absolute error was 1.57 eV (47% of the mean size) in rev-vdW-DF2, 1.59 (47%) in r²SCAN+rVV10, 1.94 (57%) in optB88-vdW and 1.76 (52%) in RPBE. Every one was too far uphill in every method, so the methods' spread doesn't show this error. VASP repeated three of them in all but RPBE, and was a further 0.05 to 0.36 eV uphill (2% to 13% of the error). In rev-vdW-DF2, 93 differences between them of over 0.3 eV (5.1 on average) were 15% off, and 95% had the right sign. So rev-vdW-DF2 missed our pass mark (0.5 eV and 15%). For 3 that burn two precursors' ligands, the mean absolute error was 5.53 eV (8.9% of the mean size) in rev-vdW-DF2, 4.46 (7.1%) in r²SCAN+rVV10, 5.67 (9.1%) in optB88-vdW and 4.88 (7.8%) in RPBE. So rev-vdW-DF2 missed our pass mark (the same).", "Against 15 barriers of small molecules on Ru, Rh, Ir and NiAl, derived from measurements (three are those of functionals that match molecular beams, one of them RPBE), the mean absolute error was 0.41 eV (46% of the mean size) in rev-vdW-DF2, 0.50 (55%) in r²SCAN+rVV10, 0.35 (39%) in optB88-vdW and 0.16 (18%) in RPBE. On average rev-vdW-DF2 put the 7 from the gas 0.56 eV (77%) too low, the 5 splittings on the surface 0.29 eV (31%) too low and the 3 recombinations 0.28 eV (22%) too high. In rev-vdW-DF2, 29 differences between them of over 0.2 eV (0.87 on average) were 58% off, and 86% had the right sign. So rev-vdW-DF2 missed our pass mark (0.2 eV and 25%, with differences under 50% off and 85% right in sign). RPBE met it. Trends between faces are barely tested. No measured case had a halogen, a precursor or a large ligand, or was on Mo or a silicide.", "Against 9 binding energies of H, O and small molecules on Ru, Rh and Ir, derived from measurements, the mean absolute error was 0.33 eV (29% of the mean size) in rev-vdW-DF2, 0.49 (43%) in r²SCAN+rVV10, 0.33 (29%) in optB88-vdW and 0.29 (25%) in RPBE. In rev-vdW-DF2, all of them were too strong. RPBE's error is mostly that of NH₃ and two alkanes, which it binds too weakly or not at all. In rev-vdW-DF2, 7 differences between them of over 0.2 eV (0.61 on average) were 25% off, and 100% had the right sign. So rev-vdW-DF2 missed our pass mark (0.2 eV and 25%, with differences under 50% off and 85% right in sign). Trends between faces are barely tested. No measured case had a halogen, a precursor or a large ligand, or was on Mo or a compound."], "this_network": {"fragments": 103, "steps": {"with a saddle": 180, "with no saddle on their lowest proposed path": 4, "with an estimated top": 17}, "layers": 15}, "how_steps_are_given": "Each functional's list is the reaction energy and the barrier (electronic, in eV), and log10 of the rate constant per second at 200, 300 and 400 °C. All are for the bare face, and count from reactants that lie apart, so crowding changes them. A rate is the constant times each reactant's coverage, and a landing's is for one site at its dose's pressure. The bonds and the prefactor are rev-vdW-DF2's, and the prefactor goes with the electronic barrier at 300 °C. The lists of fastest steps rank only scissions, chosen transfers and desorption, and not additions or most other reverse steps, which may be faster.", "cycle": {"simulation": "rev-vdW-DF2's at 350 °C", "outcome": "self-limited growth, off the film's composition", "its last cycle's balance for each Hf atom, to two figures, without traces but with side reactions, which an endless supply of gas can make huge": "Hf(N(CH3)2)3Cp(g) + 450000 (CH3)2NNH2(g) → 0.33 Hf3N4(s) + CpH(g) + 65 HN(CH3)2(g) + 440000 CH3NCH2(g) + 1.4 C2H4(g) + 110 CH2NH(g) + 180 HCN(g) + 250000 H2(g) + 83000 N2(g) + 0.65 CH3(g) + 12 CH4(g) + 280000 NH3(g)", "route": "One closed route along that cycle's net flows, for one unit of Hf3N4. Others run beside it, so its net reaction needn't be the balance.", "net": {"reaction": "3 Hf(N(CH3)2)3Cp(g) + 4 (CH3)2NNH2(g) → Hf3N4(s) + 3 CpH(g) + 3 HN(CH3)2(g) + CH3NCH2(g) + 9/2 C2H4(g) + 9 HCN(g) + 15 H2(g)", "electronic energy, and free energy at 200, 300 and 400 °C with each gas at 1 bar, in eV": {"rev-vdW-DF2": [16.79, -6.64, -10.6, -14.57], "r²SCAN+rVV10": [18.86, -4.58, -8.53, -12.5], "optB88-vdW": [15.95, -7.48, -11.44, -15.41], "RPBE": [13.37, -10.06, -14.02, -17.99]}, "agreement": "The functionals agree on the sign at 300 °C, where they differ by up to 5.49 eV, or 49% of its mean size."}, "doses": [{"dose": "Hf(N(CH3)2)3Cp", "sum": "3 Hf(N(CH3)2)3Cp(g) → 3 Hf(cyclo[CCHCHCHCH])* + 9/2 C2H4(g) + 9 HCN(g) + 15 H2(g)", "steps": [{"step": "Hf(N(CH3)2)3Cp(g) → Hf(N(CH3)2)3(Cp)*", "times": "3", "rev-vdW-DF2": [-2.34, 0.0, 3.6, 3.6, 3.5], "r²SCAN+rVV10": [-2.99, 0.0, 3.6, 3.6, 3.5], "optB88-vdW": [-2.65, 0.0, 3.6, 3.6, 3.5], "RPBE": [0.85, 0.85, -16.0, -14.1, -12.8]}, {"step": "Hf(N(CH3)2)3(Cp)* → Hf(N(CH3)2)2(Cp)* + N(CH3)2*", "times": "3", "note": "Its top isn't a converged saddle, but is held where a learned potential's was.", "rev-vdW-DF2": [-0.96, 0.02, 12.0, 12.0, 12.0], "r²SCAN+rVV10": [-1.02, 0.0, 12.4, 12.4, 12.3], "optB88-vdW": [-0.97, 0.01, 12.1, 12.1, 12.1], "RPBE": [-1.52, 0.01, 12.1, 12.1, 12.1], "log10_prefactor": 12.2}, {"step": "Hf(N(CH3)2)2(Cp)* → Hf(N(CH3)2)(Cp)* + N(CH3)2*", "times": "3", "rev-vdW-DF2": [0.09, 0.91, 4.3, 6.0, 7.1], "r²SCAN+rVV10": [-0.01, 0.89, 4.6, 6.2, 7.3], "optB88-vdW": [0.05, 0.86, 4.9, 6.4, 7.5], "RPBE": [-0.35, 0.66, 7.0, 8.2, 9.0], "bonds_at_the_saddle": "Hf–N 3.63 Å", "log10_prefactor": 14.0}, {"step": "Hf(N(CH3)2)(Cp)* → Hf(Cp)* + N(CH3)2*", "times": "3", "rev-vdW-DF2": [1.18, 1.66, -4.2, -1.1, 1.0], "r²SCAN+rVV10": [1.08, 1.72, -4.9, -1.7, 0.5], "optB88-vdW": [1.13, 1.63, -3.9, -0.9, 1.2], "RPBE": [0.46, 1.56, -3.1, -0.3, 1.7], "bonds_at_the_saddle": "Hf–N 3.41 Å", "log10_prefactor": 13.4}, {"step": "Hf(Cp)* → Hf(cyclo[CCHCHCHCH])* + H*", "times": "3", "rev-vdW-DF2": [-0.05, 1.2, 1.4, 3.3, 4.7], "r²SCAN+rVV10": [-0.31, 1.16, 1.8, 3.6, 4.9], "optB88-vdW": [-0.17, 1.21, 1.3, 3.2, 4.6], "RPBE": [0.17, 1.58, -2.7, -0.1, 1.8], "bonds_at_the_saddle": "C–H 1.62 Å", "log10_prefactor": 13.8}, {"step": "N(CH3)2* → CH3NCH2* + H*", "times": "9", "rev-vdW-DF2": [0.17, 0.8, 4.2, 5.6, 6.5], "r²SCAN+rVV10": [-0.11, 0.85, 3.7, 5.1, 6.1], "optB88-vdW": [0.03, 0.78, 4.5, 5.8, 6.7], "RPBE": [0.11, 0.99, 2.2, 3.9, 5.1], "bonds_at_the_saddle": "C–H 2.09 Å", "log10_prefactor": 12.6}, {"step": "CH3NCH2* → CH3NCH* + H*", "times": "9", "rev-vdW-DF2": [0.15, 0.7, 6.7, 7.8, 8.6], "r²SCAN+rVV10": [0.14, 0.77, 6.0, 7.3, 8.1], "optB88-vdW": [0.09, 0.72, 6.6, 7.7, 8.5], "RPBE": [0.15, 0.82, 5.4, 6.7, 7.7], "bonds_at_the_saddle": "C–H 1.69 Å", "log10_prefactor": 14.0}, {"step": "CH3NCH* → CH2NCH* + H*", "times": "9", "rev-vdW-DF2": [0.57, 1.24, 1.2, 3.1, 4.6], "r²SCAN+rVV10": [0.29, 1.16, 1.9, 3.8, 5.1], "optB88-vdW": [0.43, 1.17, 1.9, 3.7, 5.1], "RPBE": [0.64, 1.39, -0.5, 1.8, 3.4], "bonds_at_the_saddle": "C–H 1.83 Å", "log10_prefactor": 14.0}, {"step": "CH2NCH* → HCN* + CH2*", "times": "9", "rev-vdW-DF2": [-0.11, 0.81, 5.3, 6.7, 7.7], "r²SCAN+rVV10": [-0.41, 0.72, 6.2, 7.4, 8.3], "optB88-vdW": [-0.22, 0.75, 5.9, 7.2, 8.1], "RPBE": [-0.2, 0.82, 5.1, 6.6, 7.6], "bonds_at_the_saddle": "N–C 1.93 Å", "log10_prefactor": 13.8}, {"step": "HCN* → HCN(g)", "times": "9", "rev-vdW-DF2": [1.82, 1.82, -2.2, 1.1, 3.4], "r²SCAN+rVV10": [2.22, 2.22, -6.5, -2.4, 0.4], "optB88-vdW": [1.94, 1.94, -3.4, 0.0, 2.5], "RPBE": [1.29, 1.29, 3.5, 5.7, 7.3], "log10_prefactor": 17.1}, {"step": "2 CH2* → C2H4*", "times": "9/2", "rev-vdW-DF2": [-0.79, 0.81, 4.5, 6.1, 7.1], "r²SCAN+rVV10": [-0.55, 1.11, 1.4, 3.5, 4.9], "optB88-vdW": [-0.7, 0.87, 3.9, 5.6, 6.7], "RPBE": [-0.85, 0.92, 3.4, 5.1, 6.3], "bonds_at_the_saddle": "C–C 2.32 Å", "log10_prefactor": 13.2}, {"step": "C2H4* → C2H4(g)", "times": "9/2", "rev-vdW-DF2": [0.98, 0.98, 5.9, 7.7, 8.9], "r²SCAN+rVV10": [1.46, 1.46, 0.8, 3.5, 5.3], "optB88-vdW": [1.14, 1.14, 4.2, 6.3, 7.7], "RPBE": [0.53, 0.53, 10.7, 11.7, 12.3], "log10_prefactor": 16.3}, {"step": "2 H* → H2*", "times": "15", "rev-vdW-DF2": [0.57, 1.15, 0.9, 3.0, 4.5], "r²SCAN+rVV10": [0.92, 1.37, -1.5, 1.1, 2.9], "optB88-vdW": [0.73, 1.28, -0.5, 1.8, 3.5], "RPBE": [0.76, 1.35, -1.2, 1.3, 3.0], "bonds_at_the_saddle": "H–H 1.17 Å", "log10_prefactor": 13.1}, {"step": "H2* → H2(g)", "times": "15", "rev-vdW-DF2": [0.15, 0.15, 12.4, 12.5, 12.6], "r²SCAN+rVV10": [0.22, 0.22, 11.7, 11.9, 12.1], "optB88-vdW": [0.16, 0.16, 12.3, 12.5, 12.5], "RPBE": [-0.05, 0.0, 13.0, 13.1, 13.1], "log10_prefactor": 13.9}]}, {"dose": "(CH3)2NNH2", "sum": "3 Hf(cyclo[CCHCHCHCH])* + 4 (CH3)2NNH2(g) → Hf3N4(s) + 3 CpH(g) + 3 HN(CH3)2(g) + CH3NCH2(g)", "steps": [{"step": "(CH3)2NNH2(g) → (CH3)2NNH2*", "times": "4", "rev-vdW-DF2": [-1.43, 0.0, 5.0, 5.0, 4.9], "r²SCAN+rVV10": [-1.62, 0.0, 5.0, 5.0, 4.9], "optB88-vdW": [-1.54, 0.0, 5.0, 5.0, 4.9], "RPBE": [-0.29, 0.0, 2.4, 2.1, 1.9]}, {"step": "(CH3)2NNH2* → CH3N(CH3)NH* + H*", "times": "2", "rev-vdW-DF2": [-0.84, 0.62, 7.7, 8.6, 9.2], "r²SCAN+rVV10": [-1.16, 0.58, 8.0, 8.8, 9.4], "optB88-vdW": [-1.01, 0.65, 7.3, 8.2, 8.9], "RPBE": [-1.01, 0.66, 7.2, 8.2, 8.9], "bonds_at_the_saddle": "N–H 1.39 Å", "log10_prefactor": 14.0}, {"step": "(CH3)2NNH2* → N(CH3)2* + NH2*", "times": "2", "rev-vdW-DF2": [-2.49, 0.25, 11.4, 11.8, 12.1], "r²SCAN+rVV10": [-2.87, 0.29, 11.1, 11.5, 11.8], "optB88-vdW": [-2.67, 0.2, 11.9, 12.2, 12.4], "RPBE": [-2.81, 0.24, 11.5, 11.9, 12.1], "bonds_at_the_saddle": "N–N 1.72 Å", "log10_prefactor": 14.0}, {"step": "CH3N(CH3)NH* → N(CH3)2* + NH*", "times": "2", "rev-vdW-DF2": [-1.0, 0.79, 6.0, 7.4, 8.3], "r²SCAN+rVV10": [-1.3, 0.76, 6.3, 7.6, 8.5], "optB88-vdW": [-1.19, 0.7, 6.9, 8.1, 9.0], "RPBE": [-1.46, 0.74, 6.5, 7.8, 8.7], "bonds_at_the_saddle": "N–N 1.93 Å", "log10_prefactor": 14.3}, {"step": "N(CH3)2* → CH3NCH2* + H*", "values": "as above"}, {"step": "CH3NCH2* → CH3NCH2(g)", "rev-vdW-DF2": [1.97, 1.97, -3.6, 0.0, 2.5], "r²SCAN+rVV10": [2.43, 2.43, -8.5, -4.1, -1.0], "optB88-vdW": [2.15, 2.15, -5.5, -1.6, 1.1], "RPBE": [1.34, 1.34, 3.1, 5.5, 7.2], "log10_prefactor": 17.3}, {"step": "2 NH* → NH2* + N*", "rev-vdW-DF2": [0.31, 0.72, 5.0, 6.1, 6.9], "r²SCAN+rVV10": [0.36, 0.76, 4.6, 5.8, 6.7], "optB88-vdW": [0.39, 0.82, 3.9, 5.3, 6.2], "RPBE": [0.72, 1.11, 0.9, 2.7, 4.0], "bonds_at_the_saddle": "N–H 1.33 Å, N–H 1.31 Å", "log10_prefactor": 12.5}, {"step": "Hf(cyclo[CCHCHCHCH])* + H* → Hf(Cp)*", "times": "3", "rev-vdW-DF2": [0.05, 1.25, -0.3, 2.0, 3.6], "r²SCAN+rVV10": [0.31, 1.47, -2.7, 0.0, 1.9], "optB88-vdW": [0.17, 1.37, -1.7, 0.9, 2.6], "RPBE": [-0.17, 1.41, -2.1, 0.5, 2.4], "bonds_at_the_saddle": "C–H 1.62 Å", "log10_prefactor": 12.9}, {"step": "Hf(Cp)* + NH2* → Hf(NH2)(Cp)*", "times": "3", "rev-vdW-DF2": [-1.24, 0.22, 10.6, 11.0, 11.2], "r²SCAN+rVV10": [-1.13, 0.4, 8.8, 9.5, 9.9], "optB88-vdW": [-1.18, 0.26, 10.3, 10.7, 11.0], "RPBE": [-0.83, 0.6, 6.6, 7.7, 8.4], "bonds_at_the_saddle": "Hf–N 3.29 Å", "log10_prefactor": 12.9}, {"step": "Hf(NH2)(Cp)* → HfCp(NH)* + H*", "times": "3", "rev-vdW-DF2": [-0.2, 0.72, 6.6, 7.7, 8.5], "r²SCAN+rVV10": [-0.42, 0.76, 6.2, 7.4, 8.2], "optB88-vdW": [-0.35, 0.75, 6.4, 7.5, 8.3], "RPBE": [-0.35, 0.76, 6.3, 7.5, 8.3], "bonds_at_the_saddle": "N–H 1.40 Å", "log10_prefactor": 14.1}, {"step": "HfCp(NH)* → HfCpN* + H*", "times": "3", "rev-vdW-DF2": [0.54, 1.02, 2.8, 4.5, 5.7], "r²SCAN+rVV10": [0.34, 1.03, 2.7, 4.4, 5.6], "optB88-vdW": [0.4, 1.04, 2.5, 4.3, 5.5], "RPBE": [0.43, 1.07, 2.3, 4.1, 5.3], "bonds_at_the_saddle": "N–H 1.46 Å", "log10_prefactor": 13.5}, {"step": "HfCpN* → HfN* + (Cp)*", "times": "3", "note": "Its top is the highest of several saddles.", "rev-vdW-DF2": [0.52, 0.86, 3.8, 5.3, 6.4], "r²SCAN+rVV10": [0.59, 0.92, 3.3, 4.9, 6.0], "optB88-vdW": [0.46, 0.82, 4.3, 5.8, 6.8], "RPBE": [0.77, 1.25, -0.3, 1.9, 3.5], "bonds_at_the_saddle": "Hf–C 2.98 Å", "log10_prefactor": 12.9}, {"step": "(Cp)* + H* → CpH*", "times": "3", "rev-vdW-DF2": [0.61, 1.42, -2.8, -0.2, 1.7], "r²SCAN+rVV10": [0.62, 1.52, -3.9, -1.1, 0.9], "optB88-vdW": [0.63, 1.44, -3.0, -0.4, 1.5], "RPBE": [0.65, 1.5, -3.7, -0.9, 1.0], "bonds_at_the_saddle": "C–H 1.68 Å", "log10_prefactor": 12.3}, {"step": "CpH* → CpH(g)", "times": "3", "rev-vdW-DF2": [1.72, 1.72, -0.3, 2.8, 5.0], "r²SCAN+rVV10": [2.26, 2.26, -6.1, -1.9, 1.0], "optB88-vdW": [1.93, 1.93, -2.5, 1.0, 3.5], "RPBE": [0.63, 0.63, 11.4, 12.5, 13.1], "log10_prefactor": 18.0}, {"step": "N(CH3)2* + H* → HN(CH3)2*", "times": "3", "rev-vdW-DF2": [0.44, 1.43, -3.2, -0.6, 1.3], "r²SCAN+rVV10": [0.72, 1.68, -6.0, -2.8, -0.6], "optB88-vdW": [0.6, 1.55, -4.5, -1.6, 0.4], "RPBE": [0.68, 1.71, -6.2, -3.1, -0.8], "bonds_at_the_saddle": "N–H 1.51 Å", "log10_prefactor": 12.0}, {"step": "HN(CH3)2* → HN(CH3)2(g)", "times": "3", "rev-vdW-DF2": [1.21, 1.21, 4.8, 6.9, 8.3], "r²SCAN+rVV10": [1.36, 1.36, 3.2, 5.5, 7.1], "optB88-vdW": [1.3, 1.3, 3.8, 6.0, 7.6], "RPBE": [0.36, 0.36, 13.0, 13.1, 13.1], "log10_prefactor": 17.5}, {"step": "HfN* → HfN(s), as at a kink, with no saddle by assumption", "times": "3", "reaction_energy_eV": {"rev-vdW-DF2": -3.27, "r²SCAN+rVV10": -3.31, "optB88-vdW": -3.12, "RPBE": -2.89}}, {"step": "3 HfN(s) + N* → Hf3N4(s)", "reaction_energy_eV": {"rev-vdW-DF2": -1.29, "r²SCAN+rVV10": -1.35, "optB88-vdW": -1.24, "RPBE": -0.97}}]}]}, "competing_reactions": {"fastest_steps_of_each_reactant_and_ligand": {"Hf(N(CH3)2)3(Cp)*": [{"step": "Hf(N(CH3)2)3(Cp)* → Hf(N(CH3)2)2(Cp)* + N(CH3)2*", "values": "as above"}, {"step": "Hf(N(CH3)2)3(Cp)* → Hf(cyclo[CCHCHCHCH])(N(CH3)2)3* + H*", "rev-vdW-DF2": [-1.26, 0.8, 6.7, 7.8, 8.6], "r²SCAN+rVV10": [-1.48, 0.7, 7.7, 8.7, 9.3], "optB88-vdW": [-1.4, 0.82, 6.5, 7.7, 8.5], "RPBE": [-1.69, 0.61, 8.8, 9.5, 10.1], "bonds_at_the_saddle": "C–H 1.55 Å", "log10_prefactor": 14.9}, {"step": "Hf(N(CH3)2)3(Cp)* → Hf(CH3NCH2)(N(CH3)2)2(Cp)* + H*", "rev-vdW-DF2": [-0.85, 1.14, 2.6, 4.4, 5.7], "r²SCAN+rVV10": [-1.12, 1.15, 2.5, 4.3, 5.6], "optB88-vdW": [-0.94, 1.12, 2.8, 4.6, 5.8], "RPBE": [-1.12, 1.21, 1.8, 3.8, 5.2], "bonds_at_the_saddle": "C–H 1.75 Å", "log10_prefactor": 14.4}, {"step": "Hf(N(CH3)2)3(Cp)* → Hf(N(CH3)2)3Cp(g)", "rev-vdW-DF2": [2.34, 2.34, -1.4, 2.7, 5.6], "r²SCAN+rVV10": [2.99, 2.99, -8.4, -3.0, 0.8], "optB88-vdW": [2.65, 2.65, -4.7, 0.0, 3.3], "RPBE": [-0.85, 0.0, 13.0, 13.1, 13.1], "log10_prefactor": 23.3}], "(CH3)2NNH2*": [{"step": "(CH3)2NNH2* → N(CH3)2* + NH2*", "values": "as above"}, {"step": "(CH3)2NNH2* → CH3N(CH3)NH* + H*", "values": "as above"}, {"step": "(CH3)2NNH2* → (CH3)2NNH2(g)", "rev-vdW-DF2": [1.43, 1.43, 3.5, 6.0, 7.7], "r²SCAN+rVV10": [1.62, 1.62, 1.4, 4.2, 6.2], "optB88-vdW": [1.54, 1.54, 2.3, 5.0, 6.8], "RPBE": [0.29, 0.29, 13.0, 13.1, 13.1], "log10_prefactor": 18.5}], "N(CH3)2*": [{"step": "N(CH3)2* → CH3NCH2* + H*", "values": "as above"}], "(Cp)*": [{"step": "(Cp)* → cyclo[CCHCHCHCH]* + H*", "rev-vdW-DF2": [0.37, 1.6, -3.6, -0.8, 1.1], "r²SCAN+rVV10": [0.07, 1.48, -2.3, 0.2, 2.0], "optB88-vdW": [0.23, 1.56, -3.1, -0.5, 1.4], "RPBE": [0.3, 1.57, -3.2, -0.5, 1.3], "bonds_at_the_saddle": "C–H 1.68 Å", "log10_prefactor": 13.2}]}, "the_precursor_alone": {"about": "One dose and purge of the precursor on the clean face at 400 °C, in rev-vdW-DF2's simulation.", "gases_given_off_less_taken_up_per_nm2": {"H2(g)": 13, "HCN(g)": 6.1, "C2H4(g)": 3.3, "Hf(N(CH3)2)3Cp(g)": -2.9, "CH3NCH2(g)": 1.5, "CH3(g)": 0.31, "CH4(g)": 0.073}, "left_on_each_nm2": {"Hf(cyclo[CCHCHCHCH])*": 2.3, "CN*": 1.0, "cyclo[CCHCHCHCH]*": 0.55, "Hf*": 0.54}, "one_of_its_routes": "Hf(N(CH3)2)3Cp(g) → Hf(cyclo[CCHCHCHCH])* + 3 CH3NCH2(g) + 2 H2(g)", "steps": [{"step": "Hf(N(CH3)2)3Cp(g) → Hf(N(CH3)2)3(Cp)*", "values": "as above"}, {"step": "Hf(N(CH3)2)3(Cp)* → Hf(N(CH3)2)2(Cp)* + N(CH3)2*", "values": "as above"}, {"step": "Hf(N(CH3)2)2(Cp)* → Hf(N(CH3)2)(Cp)* + N(CH3)2*", "values": "as above"}, {"step": "Hf(N(CH3)2)(Cp)* → Hf(Cp)* + N(CH3)2*", "values": "as above"}, {"step": "Hf(Cp)* → Hf(cyclo[CCHCHCHCH])* + H*", "values": "as above"}, {"step": "N(CH3)2* → CH3NCH2* + H*", "times": "3", "values": "as above"}, {"step": "CH3NCH2* → CH3NCH2(g)", "times": "3", "values": "as above"}, {"step": "2 H* → H2*", "times": "2", "values": "as above"}, {"step": "H2* → H2(g)", "times": "2", "values": "as above"}]}, "by_thermodynamics": {"about": "Each reactant's most favourable overall reaction by itself or with the film, whatever its rate, among the calculated solids and this network's gases, by rev-vdW-DF2's free energy at 300 °C.", "Hf(N(CH3)2)3Cp": {"reaction": "5 HfN(s) + Hf(N(CH3)2)3Cp(g) → 2 Hf3N4(s) + 21/4 C(s) + 23/4 CH4(g)", "electronic energy, and free energy at 200, 300 and 400 °C with each gas at 1 bar, in eV": {"rev-vdW-DF2": [-6.93, -9.89, -10.41, -10.92], "r²SCAN+rVV10": [-7.93, -10.89, -11.41, -11.92], "optB88-vdW": [-7.21, -10.17, -10.69, -11.2], "RPBE": [-5.91, -8.87, -9.39, -9.9]}, "agreement": "The functionals agree on the sign at 300 °C, where they differ by up to 2.02 eV, or 19% of its mean size."}, "(CH3)2NNH2": {"reaction": "6 HfN(s) + (CH3)2NNH2(g) → 2 Hf3N4(s) + 2 CH4(g)", "electronic energy, and free energy at 200, 300 and 400 °C with each gas at 1 bar, in eV": {"rev-vdW-DF2": [-3.54, -4.15, -4.24, -4.33], "r²SCAN+rVV10": [-4.45, -5.06, -5.15, -5.24], "optB88-vdW": [-3.92, -4.53, -4.62, -4.71], "RPBE": [-3.03, -3.64, -3.73, -3.82]}, "agreement": "The functionals agree on the sign at 300 °C, where they differ by up to 1.42 eV, or 32% of its mean size."}}, "decomposition_in_the_gas": {"method": "Single points in Gaussian bases in our DFT code, on PBE0-D3(BJ) structures, for the single steps that a search with the learned potential OrbMol-v2 found likeliest. Saddles have transition-state theory's rates, and bonds that break without one a ceiling, from rejoining at every collision. The rates are for 10 Pa of the vapour in 100 Pa of N2, and are forward ones alone, so less is lost where the products rejoin. Surfaces, chains and routes of several steps aren't counted, and can be far faster. Against 5 measured rates of silanes' and aluminium alkyls' eliminations at high pressure, the rates were off by a mean factor of 18.1 in ωB97M-V, 19.8 in PBE0-D3(BJ) and 86.0 in r²SCAN-D4. As free-energy barriers, in ωB97M-V, 8 differences between them of over 0.2 eV (0.68 on average) were 29% off, and 100% had the right sign. So ωB97M-V missed our pass mark (tenfold, with differences under 50% off and 85% right in sign). No transition metal's rate was checked, nor the slowing at low pressure. These rates aren't in the simulation.", "Hf(N(CH3)2)3Cp": {"fastest_at_400_°C": "Hf(N(CH3)2)3Cp → Hf(CH3NCH2)(N(CH3)2)Cp + HN(CH3)2", "log10 of the calculated channels' forward rate per second at 200, 300 and 400 °C": {"ωB97M-V": [-5.3, -1.1, 1.3], "PBE0-D3(BJ)": [-4.9, -0.8, 2.1], "r²SCAN-D4": [-5.4, -1.2, 1.8], "ωB97M(2)": [-5.5, -1.2, 1.6]}}, "(CH3)2NNH2": {"fastest_at_400_°C": "(CH3)2NNH2 → N(CH3)2 + NH2", "log10 of a ceiling on the calculated channels' forward rate per second at 200, 300 and 400 °C": {"ωB97M-V": [-9.6, -4.9, -1.7], "PBE0-D3(BJ)": [-8.5, -4.0, -1.1], "r²SCAN-D4": [-6.3, -2.5, 0.1], "ωB97M(2)": [-10.2, -5.3, -2.0], "CCSD(T)": [-9.4, -4.7, -1.6]}}}}, "simulated_growth": {"about": "Simulated every 25 °C. Growth is the metal's atoms a nm² in the last cycle, and counts from 0.15. It's unlimited, as in chemical vapour deposition, if it's over 30 or if a dose of the precursor by itself still deposits over a quarter as much after 200 to 1,900 s of it, on the shared steps, which lack any traps or routes that this cycle's add. That deposit may then still be changing, by tenfold or more. What one reactant deposits otherwise is named at about that share, and etching is a net loss of the metal. Such rates assume an endless supply of gas. Self-limited growth needn't be saturated, since the cycle may clear the residues that stop a reactant by itself. A window is where growth is self-limited, the metal's share of the deposit is within 9 at.% of the film's, the precursor doesn't go on depositing with its residues, and no foreign solid is named. One is named only if it's favoured at the end of every dose (in unlimited growth, of the precursor's), among the elements and the incomplete set of compounds, nearly all binary, that were calculated. The face also has to hold over one atom a nm² of each of its foreign elements, even if only in whole ligands, so a solid may be favoured within a window too. Of several, the one that gains most for each of its atoms is named, though another may be more stable. Where the cycles swing, and no solid passes that test in all of them, one that passes it in over half of them is named. Here a deposit with over 7 N for 6 Hf is off the film's composition too, since Hf3N4 would otherwise count as HfN. Wherever growth passed those tests as self-limited, up to five cycles were also run with the precursor's dose 100 times as long, and likewise with that of any co-reactant with Al or Zn. The precursor's part of a deposit is its metal, and that co-reactant's is all the rest. Unless that part was then under 4.5 atoms a nm², or under 7.5 times the usual growth, whole runs followed with the dose 10 and 100 times as long, and one that swings gives its mean. A rise from one length to the next is steep if each usual dose's length adds over 0.15 atoms a nm², and over a quarter of the usual growth. Growth doesn't count as self-limited where that part passes 45 atoms a nm² (80 for the precursor on a metal, with a co-reactant of Si or B, or with one of Al or Zn where the precursor alone deposits under 0.15) with or after a steep rise, even if it then levels off. Where the hundredfold dose gave under 45, but over 13.5 and over 22.5 times the usual growth, a dose 1,000 times as long was run too, which counts only if its own rise is steep. All those runs start from the clean face, which a longer dose can poison sooner, so a rise can be missed. The amounts are given up to 400 °C, and not for the further runs. All four functionals put every checked deposition from a halide, a carbonyl or RuO4 too far uphill, by about half of its enthalpy's mean size, so a lack of growth, or etching, may be false even where they agree.", "doubt": "On a nitride the model has only some of the states through which a real cycle may run, and the metal has to lose its halogens and organic ligands before it joins the film. That can decide the outcome, so a lack of growth may be false. In rev-vdW-DF2 a deposit of another composition grows at 275 to 650 °C, which doesn't count as the film. At 275 °C the solids gain 1.3 N for each Hf. What the precursor deposits by itself may be the film, or a solid that would soon cover the face, though it grows at this face's rates. The precursor's carbon has no sink in the model's main runs, so any that stays shuts the face, and limits the growth by assumption. A lack of deposition by the precursor alone, or a window's upper end, is therefore no sign that it's stable. In the other limit, if its carbon can also become graphite with no barrier, which may be too easy, the precursor alone first goes on depositing at 500 °C in rev-vdW-DF2. Only bare C atoms and chains become graphite, so any other fragments can jam the face, and delay that by over 100 K. Near or below the simulated amounts of NH2*, DFT's layers rebuild the face or react, so their saturation is unsure, and a real face may go on reacting.", "rev-vdW-DF2": {"outcomes": {"50 to 250 °C": "no growth of HfN", "275 to 375 °C": "self-limited growth, off the film's composition", "400 to 450 °C": "self-limited growth, off the film's composition, with solid C favoured", "475 to 575 °C": "self-limited growth, off the film's composition, with solid C favoured; a dose converts or removes nearly all of the main solid within reach, so the amounts may depend on that assumed depth", "600 °C": "unlimited growth, off the film's composition, with solid C favoured; a dose converts or removes nearly all of the main solid within reach, so the amounts may depend on that assumed depth", "625 °C": "unlimited growth, off the film's composition, with solid HfC favoured; a dose converts or removes nearly all of the main solid within reach, so the amounts may depend on that assumed depth", "650 °C": "unlimited growth, off the film's composition, with solid HfC favoured"}, "°C": [100, 150, 200, 250, 300, 350, 400], "Hf in a cycle": [0, 0, 0.013, 0.094, 0.25, 0.69, 1.7], "N in a cycle": [0, 0.021, 0.017, 0.12, 0.34, 0.91, 2.3], "Hf from the precursor alone, with no sink for its carbon": [0, 0, 0, 0, 0, 0, 0], "Hf from the precursor alone, if its residues can form solids, and its carbon graphite, with no barrier": [0, 0, 0, 0, 0, 0, 0], "where_the_layer_swings_from_cycle_to_cycle_so_that_the_last_ones'_mean_is_given": "175 °C", "C left in broken ligands by its first dose": [1.6, 2.0, 0.094, 0.67, 4.8, 12, 15], "at_250_°C_where_the_cycles_give_no_growth": {"left_on_each_nm2": {"NH2*": 6.4, "CN*": 1.9, "(Cp)*": 1.3, "NH*": 0.78}, "most_limiting_step": "(Cp)* + H* → CpH*, in the dose and purge of (CH3)2NNH2. Its barrier on the bare face is 1.42 eV. Made ten times faster both ways, it raises the growth a few cycles later from 0.094 to 0.2, the most of 44 tried that pile up no residue. Over the last 20 of 200 more cycles the mean growth is 0.2 with that haste, and 0.094 without."}}, "r²SCAN+rVV10": {"outcomes": {"50 to 150 °C": "no growth of HfN", "175 °C": "no growth of HfN, with solid C favoured", "200 to 250 °C": "no growth of HfN", "275 to 375 °C": "no growth of HfN, with solid C favoured", "400 to 575 °C": "self-limited growth, off the film's composition, with solid C favoured", "600 °C": "self-limited growth, off the film's composition, with solid C favoured; a dose converts or removes nearly all of the main solid within reach, so the amounts may depend on that assumed depth; the precursor by itself deposits more if its residues can form HfC", "625 to 650 °C": "unlimited growth, off the film's composition, with solid HfC favoured; a dose converts or removes nearly all of the main solid within reach, so the amounts may depend on that assumed depth; the precursor by itself deposits more if its residues can form HfC"}, "°C": [100, 150, 200, 250, 300, 350, 400], "Hf in a cycle": [0, 0, 0, 0.0094, 0.011, 0.067, 0.16], "N in a cycle": [0, 0, 0, 0.013, 0.015, 0.089, 0.21], "Hf from the precursor alone, with no sink for its carbon": [0, 0, 0, 0, 0, 0, 0], "Hf from the precursor alone, if its residues can form solids, and its carbon graphite, with no barrier": [0, 0, 0, 0, 0, 0, 0], "C left in broken ligands by its first dose": [4.3, 4.2, 3.3, 2.7, 2.9, 9.2, 11], "at_375_°C_where_the_cycles_give_no_growth": {"left_on_each_nm2": {"CN*": 5.5, "NH*": 3.2, "NH2*": 0.51, "H*": 0.095}, "most_limiting_step": "HCN* → HCN(g), in the dose and purge of (CH3)2NNH2. Its barrier on the bare face is 2.22 eV. Made ten times faster both ways, it raises the growth a few cycles later from 0.1 to 0.57, the most of 48 tried that pile up no residue. Over the last 20 of 200 more cycles the mean growth is 0.57 with that haste, and 0.1 without."}}, "optB88-vdW": {"outcomes": {"50 to 275 °C": "no growth of HfN", "300 °C": "no growth of HfN, with solid C favoured", "325 to 350 °C": "self-limited growth, off the film's composition", "375 to 450 °C": "self-limited growth, off the film's composition, with solid C favoured", "475 to 550 °C": "self-limited growth, off the film's composition, with solid C favoured; a dose converts or removes nearly all of the main solid within reach, so the amounts may depend on that assumed depth", "575 to 600 °C": "unlimited growth, off the film's composition, with solid HfC favoured; a dose converts or removes nearly all of the main solid within reach, so the amounts may depend on that assumed depth", "625 to 650 °C": "unlimited growth, off the film's composition, with solid HfC favoured"}, "°C": [100, 150, 200, 250, 300, 350, 400], "Hf in a cycle": [0, 0, 0, 0.06, 0.13, 0.3, 1.0], "N in a cycle": [0, 0, 0, 0.08, 0.17, 0.41, 1.4], "Hf from the precursor alone, with no sink for its carbon": [0, 0, 0, 0, 0, 0, 0], "Hf from the precursor alone, if its residues can form solids, and its carbon graphite, with no barrier": [0, 0, 0, 0, 0, 0, 0], "still_changing_in_the_last_cycle": "175 °C", "C left in broken ligands by its first dose": [3.1, 3.0, 1.0, 1.8, 6.8, 12, 12], "at_300_°C_where_the_cycles_give_no_growth": {"left_on_each_nm2": {"CN*": 4.9, "NH*": 2.8, "NH2*": 2.3, "H*": 0.094}, "most_limiting_step": "HCN* → HCN(g), in the dose and purge of (CH3)2NNH2. Its barrier on the bare face is 1.94 eV. Made ten times faster both ways, it raises the growth a few cycles later from 0.13 to 0.35, the most of 43 tried that pile up no residue. Over the last 20 of 200 more cycles the mean growth is 0.35 with that haste, and 0.13 without."}}, "RPBE": {"outcomes": {"50 to 650 °C": "no growth of HfN"}, "°C": [100, 150, 200, 250, 300, 350, 400], "Hf in a cycle": [0, 0, 0, 0, 0, 0, 0], "N in a cycle": [0, 0, 0, 0, 0, 0, 0], "Hf from the precursor alone, with no sink for its carbon": [0, 0, 0, 0, 0, 0, 0], "Hf from the precursor alone, if its residues can form solids, and its carbon graphite, with no barrier": [0, 0, 0, 0, 0, 0, 0], "C left in broken ligands by its first dose": [0, 0, 0, 0, 0, 0, 0], "at_400_°C_where_the_cycles_give_no_growth": {"left_on_each_nm2": {"NH*": 0.5, "CN*": 0.32}}}, "rev-vdW-DF2, if every adsorbate crowds every other": {"50 to 200 °C": "no growth of HfN", "225 to 450 °C": "self-limited growth, off the film's composition", "475 to 500 °C": "self-limited growth, off the film's composition; a dose converts or removes nearly all of the main solid within reach, so the amounts may depend on that assumed depth", "525 to 600 °C": "unlimited growth, off the film's composition, with solid C favoured; a dose converts or removes nearly all of the main solid within reach, so the amounts may depend on that assumed depth", "625 to 650 °C": "unlimited growth, off the film's composition, with solid HfC favoured"}}, "one_simulated_cycle": {"about": "Cycle 14 of rev-vdW-DF2's simulation at 350 °C, on each nm². Only the largest amounts are given.", "doses": [{"dose": "Hf(N(CH3)2)3Cp", "gases_given_off_less_taken_up": {"HCN(g)": 2.9, "H2(g)": 2.9, "C2H4(g)": 0.93, "Hf(N(CH3)2)3Cp(g)": -0.69, "CH3NCH2(g)": 0.11, "CH3(g)": 0.048, "NH3(g)": 0.015}, "left_after_its_purge": {"CN*": 2.8, "cyclo[CCHCHCHCH]*": 0.63, "Hf(cyclo[CCHCHCHCH])*": 0.38}, "change_in_solids": {"HfN(s)": 0.82, "Hf3N4(s)": -0.17}}, {"dose": "(CH3)2NNH2", "gases_given_off_less_taken_up": {"(CH3)2NNH2(g)": -300000, "CH3NCH2(g)": 300000, "NH3(g)": 190000, "H2(g)": 170000, "N2(g)": 57000, "HCN(g)": 120, "CH2NH(g)": 73}, "left_after_its_purge": {"CN*": 3.8, "cyclo[CCHCHCHCH]*": 0.36, "NH*": 0.12}, "change_in_solids": {"HfN(s)": -0.82, "Hf3N4(s)": 0.4}}]}, "simulated_window_up_to_400_°C": {"rev-vdW-DF2": "none", "r²SCAN+rVV10": "none", "optB88-vdW": "none", "RPBE": "none", "agreement": "No functional has one.", "rev-vdW-DF2, if every adsorbate crowds every other": "none", "self-limited growth, without the window's other conditions": {"rev-vdW-DF2": "275 to 400 °C", "r²SCAN+rVV10": "400 °C", "optB88-vdW": "325 to 400 °C", "RPBE": "none"}}}